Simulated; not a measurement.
{"formula": "DyMo6Se8", "space_group": "R-3", "property": "orbital make-up of the electronic states", "method": {"name": "r²SCAN, with Löwdin's projections of the states", "program": "our DFT code", "known_error": "In our tests on 61 crystals, our DFT code and VASP agreed within 0.05 eV on a centre and 1 point on a share nine times in ten, but another choice of orbitals often changes a share by 10 to 60% of itself, and typically moves a centre by 0.1 eV, or by 0.3 for an early metal's d and 0.7 for a metal's p."}, "notes": ["Our DFT code projects the states on free atoms' orbitals, made orthogonal by Löwdin's method, and our own script averages over energy, so counts and shares are approximate.", "A shell's centre is the mean energy of the middle 80% of its filled states, over all its element's atoms, and its marks are the means around their 10% and 90% points. Its count includes its share of the bonds, so a formally empty shell has one too.", "Energies are from the Fermi level, and states are counted down to −17 eV. A shell may have gaps between its marks, so its centre is a mean and needn't be a level. Weight in a distant band can pull a mark far out, and the centre too.", "Densities of states are of both spins, and are converged to about 5%, except beside narrow peaks and in dips. Those at the Fermi level are averaged over about 0.1 eV, so beside a steep edge they take in its tail.", "The rest of the states lies in shells that aren't named, such as most elements' outer s, or in no orbital, as between the atoms. Most metals' empty p shells aren't projected on, so their neighbours' counts and shares take in part of that weight.", "The d shell of Dy is wide enough to take in part of the neighbours' states, so its weight in the filled states and at the Fermi level can be too high.", "These states are calculated without spin–orbit coupling, which would split Se 4p.", "The remaining notes are on the crystal's structure and ground state.", "Dy is calculated as trivalent, with its 4f electrons held in the core, so their moment and levels are left out. Its PAW file is pslibrary's, regenerated with an added f projector that was set by agreement with VASP."], "values": {"filled_shells": {"Dy 5d": {"electrons_per_atom": 1.7, "centre_eV": null, "lower_mark_eV": null, "upper_mark_eV": -0.9}, "Mo 4d": {"electrons_per_atom": 5.2, "centre_eV": -2.46, "lower_mark_eV": -6.1, "upper_mark_eV": -0.6}, "Se 4p": {"electrons_per_atom": 4.4, "centre_eV": -3.58, "lower_mark_eV": -5.6, "upper_mark_eV": -1.4}}, "states_at_the_fermi_level_per_eV_per_atom": 0.51, "mean_states_per_eV_per_atom_in_ranges_from_the_fermi_level": {"−1.5 to 0 eV": 0.74, "−0.3 to 0 eV": 0.46, "0 to 0.3 eV": 0.23, "0 to 1.5 eV": 0.16}, "shares_at_the_fermi_level_percent": {"Mo 4d": 65, "Se 4p": 28, "Dy 5d": 3, "the rest": 4}, "states_at_the_fermi_level_per_eV_per_atom_of_its_element": {"Dy 5d": 0.21, "Mo 4d": 0.83, "Se 4p": 0.27}}, "structure": {"cell": {"a": 9.503, "c": 11.818}, "sites": [["Dy", "3a", 0, 0, 0], ["Mo", "18f", 0.0175, 0.1695, 0.4063], ["Se", "6c", 0, 0, 0.2369], ["Se", "18f", 0.0057, 0.6267, 0.7485]], "relaxed_in": "r²SCAN", "starting_structure": "a calculated one from the Materials Project"}, "ground_state": {"method": "r²SCAN", "program": "our DFT code", "energy_above_hull_meV_per_atom": 14, "magnetic_order_without_4f_moments": "none"}, "notes_on_the_results": {"notes": ["Part of Dy 5d lies far down, among the s bands, which pull its lower mark down to −12.1 eV, and can pull its centre too, which comes out at −4.28 eV, so neither is given as a value.", "Within 1.5 eV of the Fermi level the density of states, per eV and atom and averaged over about 0.1 eV, is highest (1.13) at −0.80 eV. Unaveraged, it is under 0.002, as in a gap or a very light band, from about +0.23 to +1.13 eV.", "The remaining notes are on the crystal's structure and ground state.", "The ground state's Fermi level lies about 0.2 eV below a gap of about 1.0 eV, with 1 hole between them for every 15 atoms."]}, "run_times": {"this_property": ["Our DFT code, r²SCAN single point with density of states (15 atoms, 6×6×6 k-mesh, 10×10×10 k-mesh for the density of states): 54 s on 16 vCPUs (AMD EPYC)."]}}